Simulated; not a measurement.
{"formula": "Sr3UZr2N6", "space_group": "C2/m", "property": "electric field gradients and quadrupole couplings", "method": {"name": "r²SCAN", "program": "dft", "known_error": "In our tests on 74 crystals, none a known magnet or with a U, 83 quadrupole couplings lay typically 10% from the measured ones, but small ones can be far off, and in four salts with nearly degenerate d orbitals Fe's Mössbauer splittings were mostly 1.6 to 3 times too large."}, "notes": ["The gradients are for atoms at rest. Vzz is the tensor's principal value of largest size. A coupling is the size of eQVzz/h, for the isotope's tabulated quadrupole moment Q (Stone, IAEA, INDC(NDS)-0833, 2021). A site's number counts its element's sites in the structure's order.", "Spin–orbit coupling is left out, which can move the gradients at and beside U. In our tests it moved some heavy elements' by next to nothing, and Bi's in Bi₂Se₃ by over half.", "The gradients are those of the magnetic state, whose order, uneven filling of the orbitals or slight distortion can give a site a gradient or an asymmetry that the structure's symmetry forbids. Where it makes a site's atoms differ, the largest is given. An NQR line leaves out the hyperfine field of that order, which would split it.", "The remaining notes are on the crystal's structure and ground state.", "A partly filled 5f shell has several states in r²SCAN, and a calculation can end in one that is up to 0.1 eV per atom above the lowest, with another gap and another ranking of the magnetic orders. In our tests, r²SCAN's volumes for metals with moments on uranium ran from 4% too small to 7% too large. In our tests against measurement, r²SCAN bound U₂N₃ too strongly, by 0.12 to 0.15 eV per atom, though it had UN's formation energy right.", "DFT can miss strong correlation in the 5f bands of uranium, so the real states at the Fermi level may be quite different.", "r²SCAN can give a metal moments that are too large, or that the real one lacks, and can choose the wrong order."], "caution": "Some of these results are doubtful; see the notes after them.", "values": {"sites": {"Sr1": {"Vzz_1e21_V_per_m2": -9.97, "asymmetry": 0.1, "isotope": "87Sr", "quadrupole_coupling_size_MHz": 73.6, "highest_NQR_line_MHz": 12.3}, "Sr2": {"Vzz_1e21_V_per_m2": -10.0, "asymmetry": 0.03, "isotope": "87Sr", "quadrupole_coupling_size_MHz": 74.0, "highest_NQR_line_MHz": 12.3}, "U": {"Vzz_1e21_V_per_m2": null}, "Zr": {"Vzz_1e21_V_per_m2": 4.52, "asymmetry": 0.01, "isotope": "91Zr", "quadrupole_coupling_size_MHz": 19.2, "highest_NQR_line_MHz": 5.77}, "N1": {"Vzz_1e21_V_per_m2": -0.8, "asymmetry": 0.03, "Vzz_axis": "at 19° to its shortest bond (to U)", "isotope": "14N", "quadrupole_coupling_size_MHz": 0.395, "highest_NQR_line_MHz": 0.299}, "N2": {"Vzz_1e21_V_per_m2": -0.79, "asymmetry": 0.17, "Vzz_axis": "at 16° to its shortest bond (to U)", "isotope": "14N", "quadrupole_coupling_size_MHz": 0.392, "highest_NQR_line_MHz": 0.31}}}, "structure": {"cell": {"a": 5.931, "b": 10.267, "c": 6.253, "beta": 108.43}, "sites": [["Sr", "2a", 0, 0, 0], ["Sr", "4g", 0, 0.3308, 0], ["U", "2d", 0, 0.5, 0.5], ["Zr", "4h", 0, 0.1664, 0.5], ["N", "4i", 0.2338, 0, 0.6976], ["N", "8j", 0.2318, 0.334, 0.6976]], "relaxed_in": "r²SCAN", "starting_structure": "a calculated one from the Alexandria database"}, "ground_state": {"method": "r²SCAN", "program": "dft", "energy_above_hull_meV_per_atom": 1, "magnetic_order": "antiferromagnetic", "kind_of_order_is_decided_in_this_method": false}, "notes_on_the_results": {"notes": ["In 10²¹ V/m², Vzz comes out as +43.7 (asymmetry 0.01) at U. That isn't given as a value, since the f shell may be partly filled, and this calculation can't be relied on for which of its orbitals are filled.", "By Löwdin's projections, N1's p orbital along the axis of Vzz holds 1.38 electrons, and the two across it 1.38 each on average; N2's p orbital along the axis of Vzz holds 1.38 electrons, and the two across it 1.38 each on average. These counts move charge from anions to cations, so they compare only between sites with like neighbours, and to about 0.03 electron. In our tests an imbalance of under 0.2 electron followed the gradient poorly.", "At Sr1, Sr2 and Zr, a coarser mesh of k-points may change the gradient by up to a quarter, or by 0.04 × 10²¹ V/m² where it is small.", "The remaining notes are on the crystal's structure and ground state.", "The ground state's moments on uranium are the spins alone, without the orbital moments that spin–orbit coupling brings. The real moments on uranium, and their order, may be quite different, and in many such metals they vanish.", "The magnetic order is undecided, since the lowest states are too close to rank with confidence."]}, "run_times": {"this_property": ["r²SCAN single point with electric field gradients, 2 runs (24 atoms, spin-polarised): 91 s (605 k-points) and 1.7 min (288 k-points) on 16 vCPUs (AMD EPYC).", "r²SCAN single point (24 atoms, 288 k-points, spin-polarised): 2.6 min on 16 vCPUs (Intel Xeon).", "Together these used 93 vCPU-minutes."]}}